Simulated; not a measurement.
{"material": "amorphous Zn₅₂Si₃₀W₁₈ oxide", "family": "amorphous oxide semiconductors", "design": {"base": "Zn", "second": "W", "second_percent": 18, "third": "Si", "third_percent": 30, "fourth": null, "fourth_percent": 0}, "nominal_atomic_percent": {"O": 62.41, "Si": 11.28, "W": 6.77, "Zn": 19.55}, "method": "The learned potential PET-MAD-S 1.6 cooled 6 melts of about 100 atoms (starting temperature 3100 to 4300 K) at 69 to 94 K/ps, with its pressure corrected to DFT's, to 45% of their starting temperature, and then to 300 K in a few ps. r²SCAN+rVV10 then relaxed each glass's atoms and volume at 0 K. Springs kept the hot anions from pairing. So fast a quench leaves more disorder than a real glass has, and the composition may really crystallise or unmix. VASP then calculated the cells in r²SCAN+rVV10 at one k-point, without spin. A cell counts as relaxed if no force is over 0.15 eV/Å. A learned potential proposes how the ions follow a strain or a field, and directions in which it slides are pinned. That can leave one cell's modulus a fifth too high. The moduli are Voigt's averages, an upper bound. Neighbours are counted within 1.32 times the cation's usual distance to its three nearest anions, and their means are over the cations. The mean bond length averages each kind of bond's median. The formation energy is from the elements' crystals and molecules, whose runs had their own cutoff and k-meshes, with no correction. The electrons' responses are plain r²SCAN's. The spectrum is of independent electrons on a finer mesh, with the empty bands raised by HSE06's shift. Tauc's line is fitted where α is 30,000 to 200,000 per cm, and no gap is given where it ends well below the cells' lowest transitions. The index is at 633 nm, from ε∞ in a finite field, with that spectrum's dispersion.", "check_against_measurements": {"summary": "Against measurements on dense films and bulk glasses of oxides and oxynitrides, this method's mean error, and its root-mean-square error in a change, were: density 1% low and 5% (45 cases); Young's modulus 18% low and 21% (29 cases); index 1% high and 3% (34 cases); dielectric constant κ 3% low and 37% (76 cases); Tauc gap 13% low and 23% (31 cases, and 1 with no value). Over amorphous materials of all sorts, they were 1% high and 2% for 50 bond lengths, and 1% high and 13% for 53 coordination numbers. No formation energy or thermal conductivity was compared.", "properties": {"density": {"bar": "met", "least_change_taken_as_resolved": "12%"}, "Young's modulus": {"bar": "missed, with an error in a change of 21% (23% among films), against a bar of 11% and 64% for predicting no change", "least_change_taken_as_resolved": "26%"}, "refractive index": {"bar": "missed, with an error in a change of 4.1% among films, against a bar of 3.5% and 19% for predicting no change", "least_change_taken_as_resolved": "7%"}, "dielectric constant κ": {"bar": "missed, with an error in a change of 37% (45% among films), against a bar of 15% and 90% for predicting no change", "least_change_taken_as_resolved": "57%"}, "mean bond length": {"bar": "missed, with an error in a change of 2.7% among films, against a bar of 2% and 22% for predicting no change", "least_change_taken_as_resolved": "4%"}, "mean coordination number": {"bar": "missed, with an error in a change of 13% (15% among films), against a bar of 10% and 69% for predicting no change", "least_change_taken_as_resolved": "17%"}}}, "density_g_per_cm3": {"mean": 4.76, "standard_error": 0.038, "cells": 6}, "youngs_modulus_gpa": {"mean": 63.015, "standard_error": 3.006, "cells": 6}, "refractive_index": {"mean": 1.8, "standard_error": 0.014, "cells": 4}, "static_dielectric_constant": {"mean": 8.683, "standard_error": 0.466, "cells": 4}, "tauc_gap_ev": {"mean": 4.163, "standard_error": 0.19, "cells": 4}, "mean_coordination": {"mean": 4.32, "standard_error": 0.038, "cells": 6}, "mean_bond_length_angstrom": {"mean": 1.85, "standard_error": 0.006, "cells": 6}, "formation_energy_ev_per_atom": {"mean": -2.221, "standard_error": 0.006, "cells": 6}, "reuss_lower_bound_on_youngs_modulus_gpa": 53.867, "neighbours": {"O": {"Si": {"number": 0.719, "median_distance_angstrom": 1.628}, "W": {"number": 0.553, "median_distance_angstrom": 1.838}, "Zn": {"number": 1.326, "median_distance_angstrom": 1.975}}, "Si": {"O": {"number": 4.015, "median_distance_angstrom": 1.628}}, "W": {"O": {"number": 5.049, "median_distance_angstrom": 1.838}}, "Zn": {"O": {"number": 4.239, "median_distance_angstrom": 1.975}}}, "spectrum": {"note": "Near and below the gap it includes the defect states that so fast a quench leaves.", "photon_energy_ev": [3.2, 3.7, 4.2, 4.7, 5.2, 5.7, 6.2, 6.7, 7.2], "epsilon_2": [0.001, 0.014, 0.079, 0.274, 0.862, 1.534, 2.296, 2.613, 2.358]}, "notes_on_the_results": {"remarks": ["HSE06's highest filled and lowest empty levels at Γ, which may be a defect's, lie 4.31, 4.42, 3.27, 3.29 eV apart in the cells. It puts the six levels on each side of the gap 1.18 eV further apart, on average, than r²SCAN does.", "Tauc's line is fitted to the cells' mean r²SCAN spectrum of independent electrons, raised by that much, where α is 30,000 to 200,000 cm⁻¹. α first reaches 10,000 cm⁻¹ at 4.30 eV and 100,000 cm⁻¹ at 5.20 eV.", "The cells' own indices are 1.798, 1.767, 1.798, 1.834, and those cells' mean density is 4.737 g/cm³."]}, "run_times": ["melt and quench on the learned potential PET-MAD-S 1.6 (with VASP's single points, to correct its pressure), 6 runs (99 to 101 atoms): 1,908 to 5,540 s each on 16 vCPUs (AMD EPYC, Intel Xeon).", "r²SCAN+rVV10 relaxation in VASP, 6 runs (99 to 101 atoms): 859 to 11,840 s each on 16 vCPUs (AMD EPYC, Intel Xeon).", "r²SCAN response to a field in VASP, 4 runs (99 to 101 atoms): 1,280 to 3,815 s each on 16 vCPUs (AMD EPYC, Intel Xeon).", "r²SCAN+rVV10 force constants in VASP, 4 runs (99 to 101 atoms): 1,350 to 2,319 s each on 16 vCPUs (AMD EPYC, Intel Xeon).", "r²SCAN+rVV10 elastic constants in VASP, 6 runs (99 to 101 atoms): 1,709 to 2,323 s each on 16 vCPUs (AMD EPYC, Intel Xeon).", "HSE06 levels in VASP, 4 runs (99 to 101 atoms): 198 to 301 s each on 16 vCPUs (AMD EPYC, Intel Xeon).", "r²SCAN optical spectrum in VASP, 4 runs (99 to 101 atoms): 1,194 to 1,649 s each on 16 vCPUs (AMD EPYC, Intel Xeon).", "r²SCAN response to a field in VASP (again, by damped steps, as the Born charges had missed their sum rule) (100 atoms): 4,837 s on 16 vCPUs (AMD EPYC)."]}